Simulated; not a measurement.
{"formula": "Yb2RhRuO6", "space_group": "C2/m", "property": "Bader charges", "method": {"name": "r²SCAN, with Bader's analysis of the density", "program": "our DFT code", "known_error": "In our tests on over 100 crystals, our DFT code's and VASP's mean charges of an element differed by 0.01 e in the median, and by about 0.3 e at most, in perchlorates, where our DFT code's match a calculation with all the electrons."}, "notes": ["A Bader charge is not an oxidation state: in a salt it's usually smaller, and in an alloy it also counts how the atoms share the space.", "Our own script averages the atoms' charges, and gives any maximum of the density on a bond between two like atoms of a non-metal or metalloid to those atoms.", "Electrons between the atoms, as in an electride, count as an atom's unless the density has a maximum there.", "The values leave out spin–orbit coupling.", "The remaining notes are on the crystal's structure and ground state.", "r²SCAN binds trivalent Yb too weakly, by about 0.6 eV for each Yb atom beyond its usual error, and divalent YbCl₂ by 0.4, in our tests against measurement. It also puts Yb's filled 4f levels too high, which narrows the gap of a compound of divalent Yb or closes it.", "The magnetic orders were compared without spin–orbit coupling, which is strong on Ru, and can change which is lowest.", "r²SCAN can give a metal moments that are too large, or that the real one lacks, and can choose the wrong order."], "caution": "The crystal's structure or ground state is in some doubt; see the notes after the results.", "structure": {"cell": {"a": 9.493, "b": 5.38, "c": 5.469, "beta": 124.3}, "sites": [["Yb", "4i", 0.2505, 0, 0.724], ["Rh", "2a", 0, 0, 0], ["Ru", "2d", 0, 0.5, 0.5], ["O", "4i", 0.2529, 0, 0.1314], ["O", "8j", 0.0733, 0.2479, 0.3294]], "relaxed_in": "r²SCAN", "starting_structure": "a calculated one from the Alexandria database"}, "values": {"mean_charges_e": {"Yb": 2.0, "Rh": 1.34, "Ru": 1.71, "O": -1.18}, "mean_basin_volumes_Å3": {"Yb": 13.0, "Rh": 11.7, "Ru": 10.9, "O": 11.1}}, "ground_state": {"method": "r²SCAN", "program": "our DFT code", "energy_above_hull_meV_per_atom": 113, "magnetic_order": "ferromagnetic", "kind_of_order_is_decided_in_this_method": false}, "notes_on_the_results": {"notes": ["The remaining notes are on the crystal's structure and ground state.", "The magnetic order is undecided, since the lowest states are too close to rank with confidence.", "With an open 4f shell on Yb, the crystal may really have a gap: in our tests r²SCAN left none in NaYbS₂, to which HSE06 gave 2.2 eV."]}, "run_times": {"this_property": ["Our DFT code, r²SCAN single point with Bader charges (10 atoms, 1,024 k-points, spin-polarised): 3.8 min on 16 vCPUs (Intel Xeon)."]}}